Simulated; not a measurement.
{"material": "amorphous In₈₈Sn₁₂ oxide", "nominal_atomic_percent": {"In": 34.38, "O": 60.94, "Sn": 4.69}, "how_its_cells_were_made": "The learned potential PET-MAD-S 1.6 cooled 6 melts of about 99 atoms (starting temperature 3200 to 3500 K) at 70 to 660 K/ps, with its pressure corrected to DFT's, to 45% of their starting temperature, and then to 300 K in a few ps. VASP, in r²SCAN+rVV10 without spin, then relaxed each glass's atoms and volume at 0 K. Springs kept the hot anions from pairing. So fast a quench leaves more disorder than a real glass has, and the composition may really crystallise or unmix.", "cells": 6, "density": {"method": "The volume that VASP's r²SCAN+rVV10 gave after the learned potential's quench.", "known_error": "It was 4% from the measured density (root mean square) in 45 oxide glasses and dense films.", "g_per_cm3": 6.8}, "thermal_conductivity": {"method": "Calculated by the harmonic theory of Allen and Feldman, in r²SCAN+rVV10 without spin, by our plane-wave PAW DFT code. That relaxed each cell's atoms again at its volume, to 0.003 eV/Å, and found its force constants by perturbation theory, at 500 eV and Γ. They were interpolated to 4×4×4 wavevectors, with the long-ranged forces of the Born charges. A mode's diffusivity sums its couplings to the others by the heat flux, and we gave that sum's delta function a Gaussian's standard deviation of 0.99 to 1 meV, which is four spacings of the lower half of the modes. The modes have Bose–Einstein statistics, and the structure is frozen at every temperature. Anharmonicity, the long free paths of sound waves, any electrons' heat and a film's interfaces are left out.", "known_error": "It usually reads low, and it failed its check on films. For about 55 bulk oxide glasses at room temperature, it gave a median 0.8 of the measured value, and 0.65 to 1.1 for eight in ten. About a quarter of those were measured as diffusivities, which we multiplied by our own heat capacities. For 19 oxide and nitride films the median was 0.8 too, but that range was 0.5 to 1.6, and it predicted the changes between one laboratory's films no better than assuming none. In–Zn and In–Ga–Zn oxides read 0.45 to 0.75, and no oxide of Hf or Zr could be checked. Other temperatures are nearly unchecked, and the cold values can be much lower still, as Si₃N₄'s was at 100 K.", "numerical_tests": "In tests on three to fourteen oxide cells each, other k-points, a higher cutoff or HSE06 moved the value at 300 K by under 2%. Twice the atoms moved Al₂O₃'s by 2%, and SiO₂'s by −1 ± 8%. VASP's force constants, with our own sum, agreed within 3% in two cells.", "at_300_k_w_per_m_k": 0.785, "its_standard_error_over_the_cells": 0.005, "by_cell_at_300_k_w_per_m_k": {"1": 0.791, "2": 0.776, "3": 0.766, "4": 0.78, "5": 0.799, "6": 0.797}, "thermal_diffusivity_at_300_k_mm2_per_s": 0.32, "by_temperature_w_per_m_k": {"100 K": 0.445, "150 K": 0.582, "200 K": 0.676, "250 K": 0.741, "300 K": 0.785, "400 K": 0.838, "500 K": 0.866, "600 K": 0.882}}, "minimum_thermal_conductivity": {"method": "Cahill and Pohl's formula, for comparison, with the speeds of sound from Voigt's averages of VASP's r²SCAN+rVV10 elastic constants. For those a learned potential proposed how the ions follow a strain.", "known_error": "For about 75 oxides and nitrides, the value at 300 K was a median 1.0 times the measured one, and 0.7 to 1.6 for eight in ten. Such cells' Young's moduli average about a fifth under the measured ones, so the speeds are probably a tenth low.", "longitudinal_and_transverse_speeds_km_per_s": [4.91, 2.44], "at_300_k_w_per_m_k": 0.87, "at_high_temperature_w_per_m_k": 0.97}, "thermodynamics": {"method": "Our harmonic sums over the same r²SCAN+rVV10 modes of our DFT code, at constant volume.", "known_error": "They weren't checked against measurements. They leave out anharmonicity, expansion, the glass transition and the configurational entropy.", "heat_capacity_j_per_g_k": {"100 K": 0.164, "150 K": 0.237, "200 K": 0.292, "250 K": 0.332, "300 K": 0.361, "400 K": 0.396, "500 K": 0.415, "600 K": 0.426}, "vibrational_entropy_at_300_k_j_per_k_and_mole_of_atoms": 22.3, "zero_point_energy_mev_per_atom": 60.9}, "vibrations": {"method": "Our sums over the same harmonic r²SCAN+rVV10 modes and Allen–Feldman diffusivities of our DFT code, with the cells pooled. A participation ratio is 1 where all atoms share a mode's energy equally.", "known_error": "They weren't checked against measurements. In four cells of various glasses, VASP's wavenumbers agreed within about 5 cm⁻¹ (root mean square). So small a cell describes the lowest band poorly, and overstates a localised mode's participation ratio.", "columns": ["per cent of the modes", "their mean diffusivity in mm²/s", "per cent of the conductivity at 300 K", "their mean participation ratio at Γ", "per cent of the infrared intensity at Γ, by the Born charges of every cell"], "by_wavenumber_per_cm": {"0 to 50": [2.0, 0.831, 6.7, 0.22, 0.3], "50 to 100": [9.8, 0.471, 17.9, 0.28, 1.5], "100 to 150": [12.4, 0.416, 19.8, 0.32, 2.2], "150 to 200": [9.9, 0.378, 13.9, 0.35, 4.2], "200 to 250": [8.4, 0.255, 7.7, 0.35, 5.5], "250 to 300": [7.2, 0.192, 4.7, 0.32, 9.9], "300 to 350": [6.7, 0.224, 4.8, 0.28, 13.1], "350 to 400": [6.7, 0.266, 5.4, 0.26, 16.6], "400 to 450": [6.7, 0.283, 5.4, 0.28, 14.3], "450 to 500": [6.8, 0.269, 4.8, 0.28, 11.3], "500 to 550": [6.6, 0.243, 3.8, 0.26, 8.6], "550 to 600": [6.2, 0.213, 2.9, 0.23, 5.0], "600 to 650": [5.5, 0.148, 1.6, 0.17, 3.4], "650 to 700": [3.6, 0.091, 0.6, 0.09, 2.6], "700 to 750": [1.3, 0.04, 0.1, 0.04, 1.0], "750 to 800": [0.2, 0.008, 0.0, 0.02, 0.2], "800 to 850": [0.1, 0.005, 0.0, 0.01, 0.1]}}, "dielectric_response": {"method": "Perturbation theory in r²SCAN+rVV10 by our DFT code, on a shifted 2×2×2 mesh, with the ions' part from the harmonic modes at Γ. One soft mode can dominate that part in a cell, so these are medians over every cell.", "known_error": "These weren't themselves checked against measurements. In 356 oxide cells both constants were a median 2% above those of a method in VASP, whose static constant erred by about 25% against measured oxides. That one was 1.6 to 1.8 times too high for five of nine films with much La or Zr, and only 0.4 to 0.6 of the four highest measured constants, those of Nb₂O₅, SrTa₂O₆, LaLuO₃ and a bismuth borate.", "electronic_dielectric_constant": 4.48, "static_dielectric_constant": 16.4, "mean_born_charges_e": {"In": 3.26, "O": -2.15, "Sn": 4.04}}, "notes_on_the_results": {"remarks": ["3 of the 6 melts showed Bragg peaks at first, and ended amorphous only when cooled again, faster."]}, "run_times": ["r²SCAN+rVV10 relaxation, perturbation theory with a field and Allen–Feldman sums in our DFT code, 6 runs (97 to 100 atoms): 526 to 691 s each on 16 vCPUs (AMD EPYC)."]}